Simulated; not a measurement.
{"formula": "CsSrBr2Cl", "space_group": "P4/mbm", "property": "refractive index and optical absorption", "method": {"name": "r²SCAN+rVV10 by independent particles, moved to HSE06's gap, without excitons, local fields, phonons or spin–orbit coupling", "program": "dft", "known_error": "In our tests on 54 crystals with direct gaps over 1.2 eV, it missed the refractive index measured below the gap by 3% on average, while Abbe numbers were about a quarter too high, and absorption near the edge was often only half the measured."}, "notes": ["The onsets rest on HSE06's gap, which is too narrow in such halides, and leave out excitons, which lower a real edge and so take back part of that error. In our tests on five, that gap lay from 1.5 eV under the measured edge of absorption to 0.3 above it.", "The remaining notes are on the crystal's structure and ground state.", "The gap of a halide in r²SCAN+rVV10 is typically 25 to 35% too narrow, by our tests."], "caution": "Some of these results are doubtful; see the notes after them.", "values": {"refractive_index_at_long_wavelengths": 1.66, "electronic_permittivity": 2.76, "refractive_index_at_589_nm": 1.68, "refractive_index_at_589_nm_by_polarisation": {"across c": 1.69, "along c": 1.68}, "birefringence_at_long_wavelengths": 0.004, "birefringence_at_589_nm": 0.006, "abbe_number": 39, "onset_of_direct_absorption_at_1_per_μm_eV": 5.97, "onset_above_band_gap_eV": 0.09, "onset_of_direct_absorption_at_10_per_μm_eV": 6.83, "direct_absorption_at_589_nm_per_μm": 0, "efficiency_of_an_ideal_solar_cell_0.5_μm_thick_by_direct_absorption_percent": 0.0}, "structure": {"cell": {"a": 8.263, "c": 5.687}, "sites": [["Cs", "2c", 0, 0.5, 0.5], ["Sr", "2a", 0, 0, 0], ["Br", "4g", 0.1968, 0.6968, 0], ["Cl", "2b", 0, 0, 0.5]], "relaxed_in": "r²SCAN+rVV10", "starting_structure": "a calculated one, made by putting other elements into a structure from the Materials Project or the Crystallography Open Database and relaxing it with the learned potential PET-OMat"}, "ground_state": {"method": "r²SCAN+rVV10", "program": "dft", "energy_above_hull_meV_per_atom": 46, "magnetic_order": "none"}, "notes_on_the_results": {"notes": ["Every transition is moved up by 0.61 eV, which makes the least direct gap 5.92 eV, as in HSE06. The band gap in HSE06 is 5.88 eV, and without phonons nothing is absorbed between the two.", "The transition across r²SCAN+rVV10's least direct gap, at Γ, is allowed: its Kane energy 2|p|²/m is 4.10 eV, as a mean over polarisations (6.1 across c and 0.00 along c). That is summed over the 2 transitions within about 0.03 eV of the lowest. Another strong transition lies only 0.15 eV higher, and isn't counted.", "Some polarisation reaches 1 per μm at 5.95 eV, and at 6.09 eV all of them do, a spread of 0.14 eV. By axis, it is first reached at 5.95 eV across c and 6.09 eV along c.", "Up to 13 eV, the mean ε₂, smoothed by 0.1 eV, has peaks of 4.8 at 7.7 eV and 3.8 at 10.2 eV.", "Spin–orbit coupling, which is left out, narrows the least direct gap by 0.17 eV, and may move the onsets by as much."]}, "run_times": {"this_property": ["HSE06 single point (10 atoms, 16 k-points): 17 s on 16 vCPUs (Intel Xeon).", "r²SCAN+rVV10 single point with independent-particle optics (10 atoms, 54 k-points, 116 bands, k·p interpolation between the k-points): 60 s on 4 vCPUs (Intel Xeon).", "r²SCAN+rVV10 single point with independent-particle optics (10 atoms, 54 k-points, 1 k-point for the optics, 45 empty bands): 30 s on 4 vCPUs (Intel Xeon).", "Together these used 11 vCPU-minutes."]}}